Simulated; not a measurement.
{"what": "Modifying a surface, as before an etch: OH replaced by Br, on a rearranged form of hydroxylated β-Ga₂O₃(010), with terminal OH and bridging OH", "coverage": "1 exchange in the cell, which is 0.7 per nm², or 1/2 for each (1×1) cell of the unreconstructed face", "series": "The coverage changes, through 1, 3, 7 and 10 in the cell.", "method": "Plane-wave PAW DFT in our DFT code, with a smooth cutoff centred on 570 eV, a Γ-centred 2×2 mesh, a dipole correction, and Gaussian smearing of 0.02 eV, extrapolated to zero. Slabs and gases were relaxed in r²SCAN+rVV10. RPBE, rev-vdW-DF2 and HSE06 are single points on the r²SCAN+rVV10 structures and lattice, and of those only rev-vdW-DF2 has dispersion. The cell keeps the untreated lattice, so a modified layer can be strained. Energies have no zero-point, thermal or spin–orbit terms, and none is a barrier. Each slab's energy had a search for lower electronic states, spin-polarised ones included (a lighter one in HSE06). Each gas is the lowest of a few shapes, in each functional's own lowest spin, which needn't be the measured ground state.", "starting_surface": "Ga₄₈H₃₂O₈₈, over 137.4 Å². The slab was cut from the bulk crystal, with 6 planes, of which the lowest 2 are held. Water was split on it, at places that were sought with the learned potential PET-MAD and ranked in r²SCAN+rVV10. Its back has the same ending, which is held too. All that, and any count in its name, describes the surface as it was first made. A further search with nothing added, on learned potentials and then in DFT, found a rearranged form, which is the start here. Its energy against the first, in eV a cell, is -0.88 in r²SCAN+rVV10, +0.19 in RPBE and -0.45 in rev-vdW-DF2. Back bonds broken: 10 Ga–O. New ones: 11 Ga–O. It has 6 fewer OH and 3 more H₂O. Atoms other than H, N, O, S and halogens that lie over 1.2 Å from the first places that they best match: 7 Ga (up to 1.9 Å). A real surface needn't have this form.", "search": "Basin hopping with short anneals, on the learned potentials PET-MAD-XS and PET-MAD-S (1.6), which have no spin, tried 4,657 structures, with the added atoms on the surface, in its bonds and beneath it. The lowest from a search that began on the surface as it was first made was a start and a candidate too. The lowest structures with other added elements were also tried here, first on a learned potential. The surface's own atoms could move, but none was added or lost beyond the exchange, which fixes only the net composition. A structure didn't count if a molecule had come off (but for a hydride that hydrogen bonds hold), if two like added atoms had bonded, if one lay among the held atoms, or if it stood over 6 Å above the starting top. DFT calculated 17 of them and relaxed 13, with PET-MAD-S choosing the optimiser's steps. The lowest in this cell needn't be the real surface's form, nor one that it can reach.", "known_errors": "This surface's values haven't been checked against measurements. On elemental metals, r²SCAN+rVV10 overbound 14 measured adatoms by a mean 12% of their bonds (0.41 eV), and RPBE erred by 5%. Against nine measured enthalpies of reactions among main-group gases, the bare electronic energies were off by a mean 2% (0.16 eV) in r²SCAN+rVV10, 8% in RPBE, 5% in rev-vdW-DF2 and 2% in HSE06. Against four of tungsten's fluorides, which also lack spin–orbit coupling, r²SCAN+rVV10 overbound by a mean 7% (0.9 eV). Removal energies haven't been checked against measurements, and aren't etch rates. They can jump by several eV between coverages, with how well the hole heals. Of about 1,600 whose remaining atoms another calculation also reached, a fifth were over 10% lower with the rest in its lowest known form. RPBE's removal energies can be far below the others'. In one test each on Si, TiN and HfO₂, relaxing the slabs in RPBE at its own volume raised them by 1, 5 and 19% (up to 0.65 eV), which closed under a fifth of that difference. A second search, twice as hard and from another seed, ended over 0.05 eV a cell above or below the first in 3 of 78 plain overlayers, and in 33 of 76 rebuilt layers. Those 33 differed by a median 3% of the mean reaction energy (0.04 eV), and four by over 10%. On the same structures and one k-point, VASP differed from our DFT code by a mean 0.7% in both 173 reaction energies (0.01 eV) and 100 removal energies (0.03 eV).", "lowest_structure_in_r²SCAN+rVV10": "The added atoms lie on the surface, and break none of its back bonds. The starting surface had 1 H₂O more.", "reaction_energies_eV (negative is downhill)": [{"reaction": "OH(surface) + HBr(g) → Br(surface) + H₂O(g)", "mean_from_the_starting_surface": {"r²SCAN+rVV10": -0.56, "RPBE": -0.61, "rev-vdW-DF2": -0.53, "HSE06": -0.61}, "methods_on_its_sign": "they agree"}, {"reaction": "OH(surface) + 1/2 Br₂(g) → Br(surface) + 1/2 O₂(g) + 1/2 H₂(g)", "mean_from_the_starting_surface": {"r²SCAN+rVV10": 1.4, "RPBE": 1.28, "rev-vdW-DF2": 1.45, "HSE06": 1.46}, "methods_on_its_sign": "they agree"}], "the_modified_layer": {"about": "All in r²SCAN+rVV10, as means over each group. For the surface's own atoms, two numbers are the values before and after the modification. Bonds are judged by distance. A back bond joins two of the starting surface's atoms, other than H and terminal groups, and counts as broken once it's 25% longer or another atom has gone into it. ICOHP (more negative for a stronger covalent bond, and not a bond energy) and the bond order ICOBI come from our DFT code's own, still provisional projection, and compare only between bonds of the same elements. Bader's charges are left out where their basins are in doubt. Löwdin's depend on the projection, and show only trends.", "added_atoms": [{"atoms": "1 Br, bonded to 1 Ga", "height_over_those_Å": 2.3, "Bader_charge_e": -0.55, "Löwdin_charge_e": -0.25, "Br–Ga": {"length_Å": 2.322, "ICOHP_eV": -6.56, "ICOBI": 0.92}}], "lowest_and_highest_added_atom_over_the_starting_top_Å": [0.12, 0.12], "mean_distance_to_the_nearest_like_added_atom_Å": {"Br": 11.59}, "the_surface's_atoms": [{"atoms": "1 Ga, bonded to 1 Br of the added atoms", "rise_Å": 0.15, "Bader_charge_e": [1.99, 1.86], "change_of_Löwdin_charge_e": -0.18, "back_bonds_an_atom": {"before": 4.0, "kept": 4.0}, "kept_back_bonds": {"to": "O", "length_Å": [1.915, 1.957], "ICOHP_eV": [-5.21, -4.49], "ICOBI": [0.533, 0.459]}}], "broken_back_bonds_in_the_cell": 0}, "levels_eV": {"about": "The edges are the highest filled and lowest empty levels on the mesh, from the vacuum over the top face. The whole slab's are often states of its untreated back, so the upper half's take only levels with a third or more of their weight above about the starting slab's middle, and can jump by 1 eV or more as a level crosses that share. They are a thin slab's, which may be surface states, and aren't the bulk's ionisation energy or electron affinity.", "edges": {"r²SCAN+rVV10": {"before": {"whole_slab": [-6.31, -2.84], "upper_half": [-6.39, -2.84]}, "after": {"whole_slab": [-6.73, -3.23], "upper_half": [-6.8, -3.23]}}, "HSE06": {"before": {"whole_slab": [-7.13, -2.46], "upper_half": [-7.17, -2.46]}, "after": {"whole_slab": [-7.57, -2.86], "upper_half": [-7.58, -2.86]}}}, "rise_of_the_vacuum_level_over_the_held_atoms'_potential": {"r²SCAN+rVV10": 0.44, "RPBE": 0.44, "rev-vdW-DF2": 0.4, "HSE06": 0.46}}, "other_structures": {"others_that_r²SCAN+rVV10_relaxed_to_within_0.01_to_0.2_eV_a_cell": 4, "some_with_other_sites_or_bonds (which needn't be the next lowest)": [{"r²SCAN+rVV10_energy_above_this_one_eV_a_cell": 0.38, "added_atoms": "1 Br bonded to 1 Ga. Broken bonds of the surface's own: 1. New ones: 1."}]}, "structure": {"about": "Relaxed in r²SCAN+rVV10, in Cartesian Å, and without its 104 deepest atoms.", "cell": [[11.595, 0.0, 0.0], [-2.913, 11.854, 0.0], [0.0, 0.0, 31.0]], "added": ["Br -0.34 7.89 13.89"], "others": ["H 9.92 4.07 13.75", "H 7.17 11.24 13.61", "H 1.46 0.72 13.52", "H 7.22 0.74 13.51", "H 1.38 11.00 13.48", "H 3.89 7.28 13.17", "O 4.31 11.77 13.01", "O 10.12 0.14 13.01", "O 4.71 7.76 12.99", "O -1.50 11.77 12.99", "O 1.38 11.82 12.99", "O 4.20 4.20 12.93", "H 5.07 4.66 12.85", "O 9.99 4.30 12.82", "H 3.57 4.93 12.54", "H 8.48 9.47 12.32", "H -0.43 5.36 12.30", "H 9.02 5.51 12.21", "H 5.57 6.53 12.15", "H 1.87 5.78 12.02", "H 7.45 6.01 11.98", "O 2.80 6.04 11.88", "O 6.07 5.71 11.86", "O 8.47 6.27 11.86", "Ga 2.87 11.83 11.73", "Ga 11.56 0.07 11.72", "Ga 2.87 0.01 11.71", "Ga 8.67 0.01 11.70", "Ga 4.43 8.94 11.64", "O 0.13 5.84 11.63", "Ga -0.07 7.78 11.59", "Ga 10.01 2.92 11.56", "O 5.77 1.91 11.56", "O 2.75 1.90 11.56", "O 8.53 1.90 11.56", "O -0.01 1.98 11.54", "O 2.83 9.90 11.54", "O 5.91 9.99 11.53", "Ga 4.23 2.89 11.52", "O 8.70 9.94 11.51", "O -0.06 9.83 11.45", "H -1.00 9.81 11.18", "O 1.45 0.03 10.29", "O 1.38 11.77 10.28", "O 7.23 11.82 10.28", "O 7.22 0.05 10.28", "O 1.31 7.88 10.23", "Ga 2.88 6.81 10.21", "Ga 7.15 2.09 10.21", "Ga 1.37 2.08 10.19", "O -1.29 7.79 10.16", "Ga 7.25 9.81 10.16", "Ga 5.90 5.01 10.14", "Ga 8.65 7.01 10.12", "Ga 1.57 9.82 10.11", "O 4.36 7.86 10.09", "O 4.34 4.04 10.07", "O 10.10 4.00 10.06", "O 7.38 3.96 10.02", "O 7.10 7.93 10.02", "O 1.61 3.94 10.01", "Ga 0.08 4.89 10.00"]}, "run_times": ["r²SCAN+rVV10 relaxation of the starting surface in our DFT code, with other functionals' single points, 2 runs (168 atoms): 1,103 to 1,606 s each on 16 vCPUs (AMD EPYC, Intel Xeon Platinum 8488C).", "r²SCAN+rVV10 relaxations of a gas in our DFT code, with other functionals' single points, 5 runs (2 to 3 atoms): 29 to 800 s each on 8 vCPUs (AMD EPYC).", "relaxations with the treatment undone, on the learned potential PET-MAD-S (1.6): 647 s on 16 vCPUs (AMD EPYC 9755).", "HSE06 single points in our DFT code, from r²SCAN+rVV10's states, 2 runs (167 to 168 atoms): 64 to 72 s each on one H100.", "basin hopping on the learned potentials PET-MAD-XS and PET-MAD-S (1.6), 2 runs (167 atoms): 2,946 to 3,049 s each on 16 vCPUs (AMD EPYC, Intel Xeon).", "r²SCAN+rVV10 relaxations of a coverage's candidates in our DFT code, with other functionals' single points (167 atoms): 4,841 s on 16 vCPUs (AMD EPYC 9755).", "relaxations with a learned potential, and not DFT, 2 runs (167 atoms): 2 to 4 s each on one shared H100.", "a look for atoms to remove, on the learned potential PET-MAD-S (1.6): 1 s on 16 vCPUs (AMD EPYC 9755)."]}